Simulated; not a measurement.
{"series": "on α-cristobalite SiO₂(101) with 4.9 single silanols per nm²: first TaCl₅ binds at O–H and loses Cl as HCl; then H₂O replaces the grafted group's Cl with OH, releasing HCl (four times); and in this step MMe₃ binds at the grafted group's O–H and loses Me as CH₄", "what_changes": "the central atom M", "about": "These values are gathered from the members' own records, and the series may have further members that aren't given here. A pair of members is compared in the methods that have both. The methods disagree on it if two put it in opposite orders, each by more than any stated margin, and it's otherwise too close to tell if one is within that margin. Signs are counted likewise. A percentage is null where the mean size is within the margin. Agreement between methods doesn't show that they're right.", "quantities": [{"quantity": "the barrier from the lowest earlier minimum on the surface to the saddle, in eV", "methods_and_checks": [{"for": ["Al (monomer)", "Ga"], "about": "Plane-wave PAW DFT on slabs in VASP 6.6.1, with no zero-point terms. A learned potential proposed the structures, r²SCAN+rVV10 converged them, and any other method is a single point on those. This sort of step missed our check against measurements. Against 4 measured apparent activation energies, of silanes with silica's OH and of water with Al–CH₃, with zero-point terms added, r²SCAN+rVV10 was off by 0.27 eV on average (31% of their mean size), and too low in 2. On the same structures the error was 0.26 eV (30%) in HSE06-D3(BJ), 0.28 eV (33%) in rev-vdW-DF2, 0.48 eV (56%) in RPBE. Of 5 differences over 0.3 eV between those cases, r²SCAN+rVV10 had the right sign in 3, and was off by 0.45 eV (55%) on average. One reference was measured in supercritical CO₂, and one is our slope through two measured rates. No barrier of a metal precursor, or on a nitride, was checked. As a rough test of energies, one molecule's ligand exchanges in r²SCAN+rVV10 released this share of a whole cycle's measured heat, which includes the film's condensation: 72% for Al₂O₃. These checks, and any counts of repeated searches, are from calculations in our DFT code, another code. On our DFT code's structures for 81 cases, VASP's barriers and energies differed from that code's by a mean 0.016 eV in r²SCAN+rVV10 (1.4% of their mean size), by 0.009 eV or less in HSE06-D3(BJ) and RPBE (under 1%), and by 0.031 eV in rev-vdW-DF2 (3%). In the 38 quickest of 64 cases that were repeated whole, r²SCAN+rVV10's values differed by a median 0.013 eV (1%). But three of those searches ended with another path or site, and had values up to fourfold, or 1.5 eV, apart. RPBE has no dispersion term, so can put a state that dispersion binds, as it does a large adsorbed molecule, far too high. The methods' agreement is therefore also counted without it."}, {"for": ["In"], "about": "Plane-wave PAW DFT on slabs in VASP 6.6.1, with no zero-point terms. A learned potential proposed the structures, r²SCAN+rVV10 converged them, and any other method is a single point on those. This sort of step missed our check against measurements. Against 4 measured apparent activation energies, of silanes with silica's OH and of water with Al–CH₃, with zero-point terms added, r²SCAN+rVV10 was off by 0.27 eV on average (31% of their mean size), and too low in 2. On the same structures the error was 0.26 eV (30%) in HSE06-D3(BJ), 0.28 eV (33%) in rev-vdW-DF2, 0.48 eV (56%) in RPBE. Of 5 differences over 0.3 eV between those cases, r²SCAN+rVV10 had the right sign in 3, and was off by 0.45 eV (55%) on average. One reference was measured in supercritical CO₂, and one is our slope through two measured rates. No barrier of a metal precursor, or on a nitride, was checked. As a rough test of energies, one molecule's ligand exchanges in r²SCAN+rVV10 released this share of a whole cycle's measured heat, which includes the film's condensation: 72% for Al₂O₃. These checks, and any counts of repeated searches, are from calculations in our DFT code, another code. On our DFT code's structures for 81 cases, VASP's barriers and energies differed from that code's by a mean 0.016 eV in r²SCAN+rVV10 (1.4% of their mean size), by 0.009 eV or less in HSE06-D3(BJ) and RPBE (under 1%), and by 0.031 eV in rev-vdW-DF2 (3%). In the 38 quickest of 64 cases that were repeated whole, r²SCAN+rVV10's values differed by a median 0.013 eV (1%). But three of those searches ended with another path or site, and had values up to fourfold, or 1.5 eV, apart. RPBE has no dispersion term, so can put a state that dispersion binds, as it does a large adsorbed molecule, far too high. The methods' agreement is therefore also counted without it. A value “on a cluster” is a hybrid's on the slab, corrected to the named method on a cluster that is cut from it, and so isn't independent of that hybrid's."}], "members": [{"member": "Al (monomer)", "note": "In such a lowest product the bridging O usually keeps an H, and the graft can gain a further bond to the surface, which the value includes.", "r²SCAN+rVV10": 0.79, "HSE06-D3(BJ)": 0.78, "rev-vdW-DF2": 0.74, "RPBE": 0.7}, {"member": "Ga", "note": "Its own record lists a doubt. In such a lowest product the bridging O usually keeps an H, and the graft can gain a further bond to the surface, which the value includes.", "r²SCAN+rVV10": 0.73, "HSE06-D3(BJ)": 0.77, "rev-vdW-DF2": 0.68, "RPBE": 0.74}, {"member": "In", "note": "In such a lowest product the bridging O usually keeps an H, and the graft can gain a further bond to the surface, which the value includes.", "r²SCAN+rVV10": 0.26, "HSE06-D3(BJ)": 0.33, "rev-vdW-DF2": 0.25, "RPBE": 0.54, "ωB97M-V on a cluster": 0.42}], "agreement": {"margin": 0.03, "all methods but RPBE and ωB97M-V on a cluster": {"on_each_member's_sign": {"agree": 3, "disagree": 0}, "on_each_pair's_order": {"agree": 2, "disagree": 0, "too_close_to_tell": 1}}, "all methods": {"on_each_member's_sign": {"agree": 3, "disagree": 0}, "on_each_pair's_order": {"agree": 2, "disagree": 1}}, "HSE06-D3(BJ) against r²SCAN+rVV10": {"on_each_member's_sign": {"agree": 3, "disagree": 0}, "on_each_pair's_order": {"agree": 2, "disagree": 0, "too_close_to_tell": 1}, "mean_difference": 0.0333, "mean_absolute_difference_as_percent_of_the_mean_size": 6.7, "mean_absolute_difference_in_changes_between_members_as_percent_of_their_mean_size": 15.1}, "rev-vdW-DF2 against r²SCAN+rVV10": {"on_each_member's_sign": {"agree": 3, "disagree": 0}, "on_each_pair's_order": {"agree": 3, "disagree": 0}, "mean_difference": -0.0367, "mean_absolute_difference_as_percent_of_the_mean_size": 6.2, "mean_absolute_difference_in_changes_between_members_as_percent_of_their_mean_size": 7.5}, "RPBE against r²SCAN+rVV10": {"on_each_member's_sign": {"agree": 3, "disagree": 0}, "on_each_pair's_order": {"agree": 2, "disagree": 1}, "mean_difference": 0.0667, "mean_absolute_difference_as_percent_of_the_mean_size": 21.3, "mean_absolute_difference_in_changes_between_members_as_percent_of_their_mean_size": 69.8}}}, {"quantity": "the largest rise on the whole way from the reactants to the products, any desorption included, in eV", "methods_and_checks": [{"for": ["Al (monomer)", "Ga"], "about": "Plane-wave PAW DFT on slabs in VASP 6.6.1, with no zero-point terms. A learned potential proposed the structures, r²SCAN+rVV10 converged them, and any other method is a single point on those. This sort of step missed our check against measurements. Against 4 measured apparent activation energies, of silanes with silica's OH and of water with Al–CH₃, with zero-point terms added, r²SCAN+rVV10 was off by 0.27 eV on average (31% of their mean size), and too low in 2. On the same structures the error was 0.26 eV (30%) in HSE06-D3(BJ), 0.28 eV (33%) in rev-vdW-DF2, 0.48 eV (56%) in RPBE. Of 5 differences over 0.3 eV between those cases, r²SCAN+rVV10 had the right sign in 3, and was off by 0.45 eV (55%) on average. One reference was measured in supercritical CO₂, and one is our slope through two measured rates. No barrier of a metal precursor, or on a nitride, was checked. As a rough test of energies, one molecule's ligand exchanges in r²SCAN+rVV10 released this share of a whole cycle's measured heat, which includes the film's condensation: 72% for Al₂O₃. These checks, and any counts of repeated searches, are from calculations in our DFT code, another code. On our DFT code's structures for 81 cases, VASP's barriers and energies differed from that code's by a mean 0.016 eV in r²SCAN+rVV10 (1.4% of their mean size), by 0.009 eV or less in HSE06-D3(BJ) and RPBE (under 1%), and by 0.031 eV in rev-vdW-DF2 (3%). In the 38 quickest of 64 cases that were repeated whole, r²SCAN+rVV10's values differed by a median 0.013 eV (1%). But three of those searches ended with another path or site, and had values up to fourfold, or 1.5 eV, apart. RPBE has no dispersion term, so can put a state that dispersion binds, as it does a large adsorbed molecule, far too high. The methods' agreement is therefore also counted without it."}, {"for": ["In"], "about": "Plane-wave PAW DFT on slabs in VASP 6.6.1, with no zero-point terms. A learned potential proposed the structures, r²SCAN+rVV10 converged them, and any other method is a single point on those. This sort of step missed our check against measurements. Against 4 measured apparent activation energies, of silanes with silica's OH and of water with Al–CH₃, with zero-point terms added, r²SCAN+rVV10 was off by 0.27 eV on average (31% of their mean size), and too low in 2. On the same structures the error was 0.26 eV (30%) in HSE06-D3(BJ), 0.28 eV (33%) in rev-vdW-DF2, 0.48 eV (56%) in RPBE. Of 5 differences over 0.3 eV between those cases, r²SCAN+rVV10 had the right sign in 3, and was off by 0.45 eV (55%) on average. One reference was measured in supercritical CO₂, and one is our slope through two measured rates. No barrier of a metal precursor, or on a nitride, was checked. As a rough test of energies, one molecule's ligand exchanges in r²SCAN+rVV10 released this share of a whole cycle's measured heat, which includes the film's condensation: 72% for Al₂O₃. These checks, and any counts of repeated searches, are from calculations in our DFT code, another code. On our DFT code's structures for 81 cases, VASP's barriers and energies differed from that code's by a mean 0.016 eV in r²SCAN+rVV10 (1.4% of their mean size), by 0.009 eV or less in HSE06-D3(BJ) and RPBE (under 1%), and by 0.031 eV in rev-vdW-DF2 (3%). In the 38 quickest of 64 cases that were repeated whole, r²SCAN+rVV10's values differed by a median 0.013 eV (1%). But three of those searches ended with another path or site, and had values up to fourfold, or 1.5 eV, apart. RPBE has no dispersion term, so can put a state that dispersion binds, as it does a large adsorbed molecule, far too high. The methods' agreement is therefore also counted without it. A value “on a cluster” is a hybrid's on the slab, corrected to the named method on a cluster that is cut from it, and so isn't independent of that hybrid's."}], "members": [{"member": "Al (monomer)", "note": "In such a lowest product the bridging O usually keeps an H, and the graft can gain a further bond to the surface, which the value includes.", "r²SCAN+rVV10": 0.79, "HSE06-D3(BJ)": 0.78, "rev-vdW-DF2": 0.74, "RPBE": 0.7}, {"member": "Ga", "note": "Its own record lists a doubt. In such a lowest product the bridging O usually keeps an H, and the graft can gain a further bond to the surface, which the value includes.", "r²SCAN+rVV10": 0.73, "HSE06-D3(BJ)": 0.77, "rev-vdW-DF2": 0.68, "RPBE": 0.74}, {"member": "In", "note": "In such a lowest product the bridging O usually keeps an H, and the graft can gain a further bond to the surface, which the value includes.", "r²SCAN+rVV10": 0.26, "HSE06-D3(BJ)": 0.33, "rev-vdW-DF2": 0.25, "RPBE": 0.54, "ωB97M-V on a cluster": 0.42}], "agreement": {"margin": 0.03, "all methods but RPBE and ωB97M-V on a cluster": {"on_each_member's_sign": {"agree": 3, "disagree": 0}, "on_each_pair's_order": {"agree": 2, "disagree": 0, "too_close_to_tell": 1}}, "all methods": {"on_each_member's_sign": {"agree": 3, "disagree": 0}, "on_each_pair's_order": {"agree": 2, "disagree": 1}}, "HSE06-D3(BJ) against r²SCAN+rVV10": {"on_each_member's_sign": {"agree": 3, "disagree": 0}, "on_each_pair's_order": {"agree": 2, "disagree": 0, "too_close_to_tell": 1}, "mean_difference": 0.0333, "mean_absolute_difference_as_percent_of_the_mean_size": 6.7, "mean_absolute_difference_in_changes_between_members_as_percent_of_their_mean_size": 15.1}, "rev-vdW-DF2 against r²SCAN+rVV10": {"on_each_member's_sign": {"agree": 3, "disagree": 0}, "on_each_pair's_order": {"agree": 3, "disagree": 0}, "mean_difference": -0.0367, "mean_absolute_difference_as_percent_of_the_mean_size": 6.2, "mean_absolute_difference_in_changes_between_members_as_percent_of_their_mean_size": 7.5}, "RPBE against r²SCAN+rVV10": {"on_each_member's_sign": {"agree": 3, "disagree": 0}, "on_each_pair's_order": {"agree": 2, "disagree": 1}, "mean_difference": 0.0667, "mean_absolute_difference_as_percent_of_the_mean_size": 21.3, "mean_absolute_difference_in_changes_between_members_as_percent_of_their_mean_size": 69.8}}}, {"quantity": "the saddle's energy from the gas, in eV", "methods_and_checks": [{"for": ["Al (monomer)", "Ga"], "about": "Plane-wave PAW DFT on slabs in VASP 6.6.1, with no zero-point terms. A learned potential proposed the structures, r²SCAN+rVV10 converged them, and any other method is a single point on those. This sort of step missed our check against measurements. Against 4 measured apparent activation energies, of silanes with silica's OH and of water with Al–CH₃, with zero-point terms added, r²SCAN+rVV10 was off by 0.27 eV on average (31% of their mean size), and too low in 2. On the same structures the error was 0.26 eV (30%) in HSE06-D3(BJ), 0.28 eV (33%) in rev-vdW-DF2, 0.48 eV (56%) in RPBE. Of 5 differences over 0.3 eV between those cases, r²SCAN+rVV10 had the right sign in 3, and was off by 0.45 eV (55%) on average. One reference was measured in supercritical CO₂, and one is our slope through two measured rates. No barrier of a metal precursor, or on a nitride, was checked. As a rough test of energies, one molecule's ligand exchanges in r²SCAN+rVV10 released this share of a whole cycle's measured heat, which includes the film's condensation: 72% for Al₂O₃. These checks, and any counts of repeated searches, are from calculations in our DFT code, another code. On our DFT code's structures for 81 cases, VASP's barriers and energies differed from that code's by a mean 0.016 eV in r²SCAN+rVV10 (1.4% of their mean size), by 0.009 eV or less in HSE06-D3(BJ) and RPBE (under 1%), and by 0.031 eV in rev-vdW-DF2 (3%). In the 38 quickest of 64 cases that were repeated whole, r²SCAN+rVV10's values differed by a median 0.013 eV (1%). But three of those searches ended with another path or site, and had values up to fourfold, or 1.5 eV, apart. RPBE has no dispersion term, so can put a state that dispersion binds, as it does a large adsorbed molecule, far too high. The methods' agreement is therefore also counted without it."}, {"for": ["In"], "about": "Plane-wave PAW DFT on slabs in VASP 6.6.1, with no zero-point terms. A learned potential proposed the structures, r²SCAN+rVV10 converged them, and any other method is a single point on those. This sort of step missed our check against measurements. Against 4 measured apparent activation energies, of silanes with silica's OH and of water with Al–CH₃, with zero-point terms added, r²SCAN+rVV10 was off by 0.27 eV on average (31% of their mean size), and too low in 2. On the same structures the error was 0.26 eV (30%) in HSE06-D3(BJ), 0.28 eV (33%) in rev-vdW-DF2, 0.48 eV (56%) in RPBE. Of 5 differences over 0.3 eV between those cases, r²SCAN+rVV10 had the right sign in 3, and was off by 0.45 eV (55%) on average. One reference was measured in supercritical CO₂, and one is our slope through two measured rates. No barrier of a metal precursor, or on a nitride, was checked. As a rough test of energies, one molecule's ligand exchanges in r²SCAN+rVV10 released this share of a whole cycle's measured heat, which includes the film's condensation: 72% for Al₂O₃. These checks, and any counts of repeated searches, are from calculations in our DFT code, another code. On our DFT code's structures for 81 cases, VASP's barriers and energies differed from that code's by a mean 0.016 eV in r²SCAN+rVV10 (1.4% of their mean size), by 0.009 eV or less in HSE06-D3(BJ) and RPBE (under 1%), and by 0.031 eV in rev-vdW-DF2 (3%). In the 38 quickest of 64 cases that were repeated whole, r²SCAN+rVV10's values differed by a median 0.013 eV (1%). But three of those searches ended with another path or site, and had values up to fourfold, or 1.5 eV, apart. RPBE has no dispersion term, so can put a state that dispersion binds, as it does a large adsorbed molecule, far too high. The methods' agreement is therefore also counted without it. A value “on a cluster” is a hybrid's on the slab, corrected to the named method on a cluster that is cut from it, and so isn't independent of that hybrid's."}], "members": [{"member": "Al (monomer)", "note": "In such a lowest product the bridging O usually keeps an H, and the graft can gain a further bond to the surface, which the value includes.", "r²SCAN+rVV10": -0.78, "HSE06-D3(BJ)": -0.71, "rev-vdW-DF2": -0.62, "RPBE": 0.21}, {"member": "Ga", "note": "Its own record lists a doubt. In such a lowest product the bridging O usually keeps an H, and the graft can gain a further bond to the surface, which the value includes.", "r²SCAN+rVV10": -0.32, "HSE06-D3(BJ)": -0.21, "rev-vdW-DF2": -0.18, "RPBE": 0.73}, {"member": "In", "note": "In such a lowest product the bridging O usually keeps an H, and the graft can gain a further bond to the surface, which the value includes.", "r²SCAN+rVV10": -0.8, "HSE06-D3(BJ)": -0.68, "rev-vdW-DF2": -0.63, "RPBE": 0.54, "ωB97M-V on a cluster": -0.63}], "agreement": {"margin": 0.03, "all methods but RPBE and ωB97M-V on a cluster": {"on_each_member's_sign": {"agree": 3, "disagree": 0}, "on_each_pair's_order": {"agree": 2, "disagree": 0, "too_close_to_tell": 1}}, "all methods": {"on_each_member's_sign": {"agree": 0, "disagree": 3}, "on_each_pair's_order": {"agree": 2, "disagree": 0, "too_close_to_tell": 1}}, "HSE06-D3(BJ) against r²SCAN+rVV10": {"on_each_member's_sign": {"agree": 3, "disagree": 0}, "on_each_pair's_order": {"agree": 2, "disagree": 0, "too_close_to_tell": 1}, "mean_difference": 0.1, "mean_absolute_difference_as_percent_of_the_mean_size": 15.8, "mean_absolute_difference_in_changes_between_members_as_percent_of_their_mean_size": 10.4}, "rev-vdW-DF2 against r²SCAN+rVV10": {"on_each_member's_sign": {"agree": 3, "disagree": 0}, "on_each_pair's_order": {"agree": 2, "disagree": 0, "too_close_to_tell": 1}, "mean_difference": 0.157, "mean_absolute_difference_as_percent_of_the_mean_size": 24.7, "mean_absolute_difference_in_changes_between_members_as_percent_of_their_mean_size": 6.3}, "RPBE against r²SCAN+rVV10": {"on_each_member's_sign": {"agree": 0, "disagree": 3}, "on_each_pair's_order": {"agree": 2, "disagree": 0, "too_close_to_tell": 1}, "mean_difference": 1.13, "mean_absolute_difference_as_percent_of_the_mean_size": 177.9, "mean_absolute_difference_in_changes_between_members_as_percent_of_their_mean_size": 72.9}}}, {"quantity": "the adsorption energy, in eV", "methods_and_checks": [{"for": ["Al (monomer)", "Ga"], "about": "Plane-wave PAW DFT on slabs in VASP 6.6.1, with no zero-point terms. A learned potential proposed the structures, r²SCAN+rVV10 converged them, and any other method is a single point on those. This sort of step missed our check against measurements. Against 4 measured apparent activation energies, of silanes with silica's OH and of water with Al–CH₃, with zero-point terms added, r²SCAN+rVV10 was off by 0.27 eV on average (31% of their mean size), and too low in 2. On the same structures the error was 0.26 eV (30%) in HSE06-D3(BJ), 0.28 eV (33%) in rev-vdW-DF2, 0.48 eV (56%) in RPBE. Of 5 differences over 0.3 eV between those cases, r²SCAN+rVV10 had the right sign in 3, and was off by 0.45 eV (55%) on average. One reference was measured in supercritical CO₂, and one is our slope through two measured rates. No barrier of a metal precursor, or on a nitride, was checked. As a rough test of energies, one molecule's ligand exchanges in r²SCAN+rVV10 released this share of a whole cycle's measured heat, which includes the film's condensation: 72% for Al₂O₃. These checks, and any counts of repeated searches, are from calculations in our DFT code, another code. On our DFT code's structures for 81 cases, VASP's barriers and energies differed from that code's by a mean 0.016 eV in r²SCAN+rVV10 (1.4% of their mean size), by 0.009 eV or less in HSE06-D3(BJ) and RPBE (under 1%), and by 0.031 eV in rev-vdW-DF2 (3%). In the 38 quickest of 64 cases that were repeated whole, r²SCAN+rVV10's values differed by a median 0.013 eV (1%). But three of those searches ended with another path or site, and had values up to fourfold, or 1.5 eV, apart. RPBE has no dispersion term, so can put a state that dispersion binds, as it does a large adsorbed molecule, far too high. The methods' agreement is therefore also counted without it."}, {"for": ["In"], "about": "Plane-wave PAW DFT on slabs in VASP 6.6.1, with no zero-point terms. A learned potential proposed the structures, r²SCAN+rVV10 converged them, and any other method is a single point on those. This sort of step missed our check against measurements. Against 4 measured apparent activation energies, of silanes with silica's OH and of water with Al–CH₃, with zero-point terms added, r²SCAN+rVV10 was off by 0.27 eV on average (31% of their mean size), and too low in 2. On the same structures the error was 0.26 eV (30%) in HSE06-D3(BJ), 0.28 eV (33%) in rev-vdW-DF2, 0.48 eV (56%) in RPBE. Of 5 differences over 0.3 eV between those cases, r²SCAN+rVV10 had the right sign in 3, and was off by 0.45 eV (55%) on average. One reference was measured in supercritical CO₂, and one is our slope through two measured rates. No barrier of a metal precursor, or on a nitride, was checked. As a rough test of energies, one molecule's ligand exchanges in r²SCAN+rVV10 released this share of a whole cycle's measured heat, which includes the film's condensation: 72% for Al₂O₃. These checks, and any counts of repeated searches, are from calculations in our DFT code, another code. On our DFT code's structures for 81 cases, VASP's barriers and energies differed from that code's by a mean 0.016 eV in r²SCAN+rVV10 (1.4% of their mean size), by 0.009 eV or less in HSE06-D3(BJ) and RPBE (under 1%), and by 0.031 eV in rev-vdW-DF2 (3%). In the 38 quickest of 64 cases that were repeated whole, r²SCAN+rVV10's values differed by a median 0.013 eV (1%). But three of those searches ended with another path or site, and had values up to fourfold, or 1.5 eV, apart. RPBE has no dispersion term, so can put a state that dispersion binds, as it does a large adsorbed molecule, far too high. The methods' agreement is therefore also counted without it. A value “on a cluster” is a hybrid's on the slab, corrected to the named method on a cluster that is cut from it, and so isn't independent of that hybrid's."}], "members": [{"member": "Al (monomer)", "note": "In such a lowest product the bridging O usually keeps an H, and the graft can gain a further bond to the surface, which the value includes.", "r²SCAN+rVV10": -1.57, "HSE06-D3(BJ)": -1.49, "rev-vdW-DF2": -1.36, "RPBE": -0.49}, {"member": "Ga", "note": "Its own record lists a doubt. In such a lowest product the bridging O usually keeps an H, and the graft can gain a further bond to the surface, which the value includes.", "r²SCAN+rVV10": -1.05, "HSE06-D3(BJ)": -0.98, "rev-vdW-DF2": -0.86, "RPBE": -0.01}, {"member": "In", "note": "In such a lowest product the bridging O usually keeps an H, and the graft can gain a further bond to the surface, which the value includes.", "r²SCAN+rVV10": -1.07, "HSE06-D3(BJ)": -1.01, "rev-vdW-DF2": -0.88, "RPBE": 0.0, "ωB97M-V on a cluster": -1.05}], "agreement": {"margin": 0.03, "all methods but RPBE and ωB97M-V on a cluster": {"on_each_member's_sign": {"agree": 3, "disagree": 0}, "on_each_pair's_order": {"agree": 2, "disagree": 0, "too_close_to_tell": 1}}, "all methods": {"on_each_member's_sign": {"agree": 1, "disagree": 0, "too_close_to_tell": 2}, "on_each_pair's_order": {"agree": 2, "disagree": 0, "too_close_to_tell": 1}}, "HSE06-D3(BJ) against r²SCAN+rVV10": {"on_each_member's_sign": {"agree": 3, "disagree": 0}, "on_each_pair's_order": {"agree": 2, "disagree": 0, "too_close_to_tell": 1}, "mean_difference": 0.07, "mean_absolute_difference_as_percent_of_the_mean_size": 5.7, "mean_absolute_difference_in_changes_between_members_as_percent_of_their_mean_size": 3.8}, "rev-vdW-DF2 against r²SCAN+rVV10": {"on_each_member's_sign": {"agree": 3, "disagree": 0}, "on_each_pair's_order": {"agree": 2, "disagree": 0, "too_close_to_tell": 1}, "mean_difference": 0.197, "mean_absolute_difference_as_percent_of_the_mean_size": 16.0, "mean_absolute_difference_in_changes_between_members_as_percent_of_their_mean_size": 3.8}, "RPBE against r²SCAN+rVV10": {"on_each_member's_sign": {"agree": 1, "disagree": 0, "too_close_to_tell": 2}, "on_each_pair's_order": {"agree": 2, "disagree": 0, "too_close_to_tell": 1}, "mean_difference": 1.06, "mean_absolute_difference_as_percent_of_the_mean_size": 86.4, "mean_absolute_difference_in_changes_between_members_as_percent_of_their_mean_size": 7.7}}}, {"quantity": "the reaction energy, in eV", "methods_and_checks": [{"for": ["Al (monomer)", "Ga"], "about": "Plane-wave PAW DFT on slabs in VASP 6.6.1, with no zero-point terms. A learned potential proposed the structures, r²SCAN+rVV10 converged them, and any other method is a single point on those. This sort of step missed our check against measurements. Against 4 measured apparent activation energies, of silanes with silica's OH and of water with Al–CH₃, with zero-point terms added, r²SCAN+rVV10 was off by 0.27 eV on average (31% of their mean size), and too low in 2. On the same structures the error was 0.26 eV (30%) in HSE06-D3(BJ), 0.28 eV (33%) in rev-vdW-DF2, 0.48 eV (56%) in RPBE. Of 5 differences over 0.3 eV between those cases, r²SCAN+rVV10 had the right sign in 3, and was off by 0.45 eV (55%) on average. One reference was measured in supercritical CO₂, and one is our slope through two measured rates. No barrier of a metal precursor, or on a nitride, was checked. As a rough test of energies, one molecule's ligand exchanges in r²SCAN+rVV10 released this share of a whole cycle's measured heat, which includes the film's condensation: 72% for Al₂O₃. These checks, and any counts of repeated searches, are from calculations in our DFT code, another code. On our DFT code's structures for 81 cases, VASP's barriers and energies differed from that code's by a mean 0.016 eV in r²SCAN+rVV10 (1.4% of their mean size), by 0.009 eV or less in HSE06-D3(BJ) and RPBE (under 1%), and by 0.031 eV in rev-vdW-DF2 (3%). In the 38 quickest of 64 cases that were repeated whole, r²SCAN+rVV10's values differed by a median 0.013 eV (1%). But three of those searches ended with another path or site, and had values up to fourfold, or 1.5 eV, apart. RPBE has no dispersion term, so can put a state that dispersion binds, as it does a large adsorbed molecule, far too high. The methods' agreement is therefore also counted without it."}, {"for": ["In"], "about": "Plane-wave PAW DFT on slabs in VASP 6.6.1, with no zero-point terms. A learned potential proposed the structures, r²SCAN+rVV10 converged them, and any other method is a single point on those. This sort of step missed our check against measurements. Against 4 measured apparent activation energies, of silanes with silica's OH and of water with Al–CH₃, with zero-point terms added, r²SCAN+rVV10 was off by 0.27 eV on average (31% of their mean size), and too low in 2. On the same structures the error was 0.26 eV (30%) in HSE06-D3(BJ), 0.28 eV (33%) in rev-vdW-DF2, 0.48 eV (56%) in RPBE. Of 5 differences over 0.3 eV between those cases, r²SCAN+rVV10 had the right sign in 3, and was off by 0.45 eV (55%) on average. One reference was measured in supercritical CO₂, and one is our slope through two measured rates. No barrier of a metal precursor, or on a nitride, was checked. As a rough test of energies, one molecule's ligand exchanges in r²SCAN+rVV10 released this share of a whole cycle's measured heat, which includes the film's condensation: 72% for Al₂O₃. These checks, and any counts of repeated searches, are from calculations in our DFT code, another code. On our DFT code's structures for 81 cases, VASP's barriers and energies differed from that code's by a mean 0.016 eV in r²SCAN+rVV10 (1.4% of their mean size), by 0.009 eV or less in HSE06-D3(BJ) and RPBE (under 1%), and by 0.031 eV in rev-vdW-DF2 (3%). In the 38 quickest of 64 cases that were repeated whole, r²SCAN+rVV10's values differed by a median 0.013 eV (1%). But three of those searches ended with another path or site, and had values up to fourfold, or 1.5 eV, apart. RPBE has no dispersion term, so can put a state that dispersion binds, as it does a large adsorbed molecule, far too high. The methods' agreement is therefore also counted without it. A value “on a cluster” is a hybrid's on the slab, corrected to the named method on a cluster that is cut from it, and so isn't independent of that hybrid's."}], "members": [{"member": "Al (monomer)", "note": "In such a lowest product the bridging O usually keeps an H, and the graft can gain a further bond to the surface, which the value includes.", "r²SCAN+rVV10": -3.36, "HSE06-D3(BJ)": -3.25, "rev-vdW-DF2": -3.12, "RPBE": -2.51}, {"member": "Ga", "note": "Its own record lists a doubt. In such a lowest product the bridging O usually keeps an H, and the graft can gain a further bond to the surface, which the value includes.", "r²SCAN+rVV10": -2.43, "HSE06-D3(BJ)": -2.31, "rev-vdW-DF2": -2.24, "RPBE": -1.59}, {"member": "In", "note": "In such a lowest product the bridging O usually keeps an H, and the graft can gain a further bond to the surface, which the value includes.", "r²SCAN+rVV10": -2.53, "HSE06-D3(BJ)": -2.42, "rev-vdW-DF2": -2.32, "RPBE": -1.61}], "agreement": {"margin": 0.03, "all methods but RPBE": {"on_each_member's_sign": {"agree": 3, "disagree": 0}, "on_each_pair's_order": {"agree": 3, "disagree": 0}}, "all methods": {"on_each_member's_sign": {"agree": 3, "disagree": 0}, "on_each_pair's_order": {"agree": 2, "disagree": 0, "too_close_to_tell": 1}}, "HSE06-D3(BJ) against r²SCAN+rVV10": {"on_each_member's_sign": {"agree": 3, "disagree": 0}, "on_each_pair's_order": {"agree": 3, "disagree": 0}, "mean_difference": 0.113, "mean_absolute_difference_as_percent_of_the_mean_size": 4.1, "mean_absolute_difference_in_changes_between_members_as_percent_of_their_mean_size": 1.1}, "rev-vdW-DF2 against r²SCAN+rVV10": {"on_each_member's_sign": {"agree": 3, "disagree": 0}, "on_each_pair's_order": {"agree": 3, "disagree": 0}, "mean_difference": 0.213, "mean_absolute_difference_as_percent_of_the_mean_size": 7.7, "mean_absolute_difference_in_changes_between_members_as_percent_of_their_mean_size": 5.4}, "RPBE against r²SCAN+rVV10": {"on_each_member's_sign": {"agree": 3, "disagree": 0}, "on_each_pair's_order": {"agree": 2, "disagree": 0, "too_close_to_tell": 1}, "mean_difference": 0.87, "mean_absolute_difference_as_percent_of_the_mean_size": 31.4, "mean_absolute_difference_in_changes_between_members_as_percent_of_their_mean_size": 8.6}}}]}